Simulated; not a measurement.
{"formula": "Y2PoSe2", "space_group": "Immm", "property": "relaxed structure and formation energy", "method": {"name": "r²SCAN+rVV10", "program": "our DFT code", "known_error": "On compounds with a large volume per atom in our tests, it missed measured formation enthalpies by 0.06 eV per atom and volumes by 1.7% on average."}, "notes": ["A learned potential took the relaxation's first steps, and DFT finished it. No distortion of lower symmetry was looked for, except any that an order of spins or orbitals brings, so the crystal may be unstable against one.", "The values with spin–orbit coupling rest on a further run, with no atom moved. All the others leave it out. In our tests on six compounds, our DFT code and VASP differed by 0.01 eV per atom on average in the coupling's effect on the formation energy.", "The hull is built from a list of measured and predicted phases of these elements, in the same method. Most of those were relaxed by a learned potential and then loosely by DFT, which in a few left the potential's cell as it was.", "In our tests the cohesive energies of 22 transition metals missed by 0.4 eV per atom on average, and a compound carries its elements' errors in proportion.", "Without spin–orbit coupling, which lowers free atoms of Tl, Pb, Bi and Po, the cohesive energy is too high.", "The density takes Po's mass number as 209.", "Our list of phases has no other structure of this formula, so none was compared.", "Nearly all the compounds of Po from which the hull is built are copies of like elements' compounds, so a missing competing phase is likelier than usual.", "Polonium has no stable isotope, so this crystal is radioactive.", "Without spin–orbit coupling, the gap in r²SCAN+rVV10 of a compound of Pb, Bi or Po can be far wider than the real one, as it is in PbTe and Bi₂Te₃.", "With spin–orbit coupling a gap in r²SCAN+rVV10 is usually too narrow, so it needn't be nearer the real one than the gap without."], "values": {"formation_energy_eV_per_atom": -1.889, "energy_above_hull_meV_per_atom": 24, "cohesive_energy_eV_per_atom": 5.2, "band_gap_eV": 1.64, "gap_is_direct": false, "least_direct_gap_eV": 1.98, "density_g_per_cm3": 5.55, "volume_Å3_per_atom": 32.61, "magnetic_order": "none", "formation_energy_with_spin_orbit_eV_per_atom": -1.848, "band_gap_with_spin_orbit_eV": 1.22, "least_direct_gap_with_spin_orbit_eV": 1.72, "dimensions_of_bonding": 3, "is_polar": false, "nearest_neighbours_Å": {"Y–Se": 2.83, "Y–Po": 3.12}, "neighbours": {"Y": "4 Se (2 at 2.83 and 2 at 2.85 Å) and 2 Po at 3.12 Å [YSe₄, all to one side, with angles of 85, 97 and 166°]", "Po": "4 Y at 3.12 Å [square, angles 86 to 94°]", "Se": "4 Y (2 at 2.83 and 2 at 2.85 Å)"}, "lowest_mixture_of_other_formulas": [{"formula": "Y2Se3", "space_group": "Fddd", "share_of_atoms": 0.667, "formation_energy_eV_per_atom": -2.192, "structure_is_from": "the Materials Project"}, {"formula": "Y2Po3", "space_group": "Fddd", "share_of_atoms": 0.333, "formation_energy_eV_per_atom": -1.355, "structure_is_by_analogy": true}], "energy_above_that_mixture_meV_per_atom": 24}, "structure": {"cell": {"a": 4.273, "b": 5.625, "c": 13.566}, "sites": [["Y", "4i", 0, 0, 0.168], ["Po", "2b", 0, 0.5, 0.5], ["Se", "4j", 0.5, 0, 0.3072]], "relaxed_in": "r²SCAN+rVV10", "before_relaxation": {"source": "a guess, made by putting other elements into another crystal's structure, with its cell estimated from like compounds, by learned potentials and a fit to DFT's volumes", "space_group": "Immm", "cell": {"a": 4.282, "b": 5.645, "c": 13.598}, "sites": [["Y", "4i", 0, 0, 0.1681], ["Po", "2b", 0, 0.5, 0.5], ["Se", "4j", 0.5, 0, 0.307]]}}, "notes_on_the_results": {"notes": ["Through its 4 Se, Y shares edges with 4 Y, and corners with 4 Y (Y–Se–Y 97 to 166°). That count leaves out Po.", "The formation energy is relative to hcp Y (ferromagnetic in r²SCAN+rVV10, unlike the real metal; the moments lower that metal by about 40 meV per Y atom), simple cubic Po and trigonal Se.", "The relaxed crystal is itself among the listed phases, one built by analogy with a form of Y₂TeS₂.", "No moments survive from a start with parallel spins.", "The band gap is indirect, from Γ to the zone-boundary point k = (0, 0, 1). The least direct gap lies at a point near k = (0.37, 0.04, 1). Here k is in the reciprocal axes of the conventional cell."]}, "run_times": {"relaxation_and_ground_state": ["The learned potential PET-MAD, first guess at the structure, which DFT may not use (5 atoms): 15 s on 4 vCPUs (AMD EPYC).", "Our DFT code, r²SCAN+rVV10 single point, 3 runs (5 atoms): from 9 s (48 k-points) to 21 s (64 k-points, spin-polarised) on 4 vCPUs (AMD EPYC), summing to 41 s.", "Our DFT code, r²SCAN+rVV10 relaxation (5 atoms, 64 k-points, 6 steps): 37 s on 4 vCPUs (AMD EPYC).", "Our DFT code, r²SCAN+rVV10 single point with band energies, 3 runs (5 atoms, 64 k-points): from 9 s (bands at 52 k-points) to 10 s (bands at 78 k-points) on 4 vCPUs (AMD EPYC), summing to 28 s.", "Our DFT code, r²SCAN+rVV10+SOC single point with band energies (5 atoms, 48 k-points, bands at 10 k-points): 33 s on 4 vCPUs (AMD EPYC).", "Our DFT code, r²SCAN+rVV10+SOC single point with band energies (5 atoms, 48 k-points, with a search for the band edges over many further k-points): 1.8 min on 16 vCPUs (Intel Xeon).", "Together these used 39 vCPU-minutes."]}}